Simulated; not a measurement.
{"formula": "Mg5ZnN4", "space_group": "Pmmn", "property": "electronic permittivity and Born charges", "method": {"name": "HSE06 perturbation theory, with the ions held, on the structure from r²SCAN", "program": "dft", "known_error": "In our tests of HSE06 on 19 crystals without moments, the electronic permittivity was typically 2% from the measured one, and at worst 35% too low."}, "notes": ["Those differ slightly, which adds to the error of any difference between the runs, and can by itself fail a check.", "The indices and the reflectance, at normal incidence, hold well below the gap and above the vibrations, and the polarisability is by Clausius and Mossotti's relation. A single permittivity is a mean over directions, and the single index and the reflectance follow from the mean electronic permittivity. The principal indices are listed lowest first, and the birefringence is their spread.", "Tensors have x along a and y in the plane of a and b, and a Born tensor is that of the atom at its site's listed position, with a row for each direction of the field. An element's sites are numbered in the structure's order.", "The structure's stability wasn't tested in HSE06.", "The remaining notes are on the crystal's structure and ground state.", "The gap in r²SCAN is typically 20 to 30% too narrow, by our tests."], "caution": "Some of these results are doubtful; see the notes after them.", "values": {"electronic_permittivity": 5.01, "refractive_index": 2.24, "principal_refractive_indices": [2.204, 2.206, 2.301], "birefringence": 0.097, "reflectance_below_the_gap": 0.146, "electronic_polarisability_Å3_per_formula_unit": 16.6, "electronic_permittivity_tensor": [[4.86, 0, 0], [0, 5.29, 0], [0, 0, 4.86]], "born_charges_e": [{"site": "Mg1", "mean": 1.62, "tensor": [[1.63, 0, 0], [0, 1.72, 0], [0, 0, 1.51]]}, {"site": "Mg2", "mean": 1.82, "tensor": [[1.76, -0.07, 0.01], [-0.06, 1.89, -0.01], [-0.13, -0.15, 1.82]]}, {"site": "Zn", "mean": 1.71, "tensor": [[1.72, 0, 0], [0, 1.77, 0], [0, 0, 1.64]]}, {"site": "N1", "mean": -2.68, "tensor": [[-2.74, 0, 0], [0, -2.72, -0.46], [0, -0.3, -2.59]]}, {"site": "N2", "mean": -2.63, "tensor": [[-2.47, 0, -0.22], [0, -2.8, 0], [-0.03, 0, -2.62]]}]}, "structure": {"origin_choice": 2, "cell": {"a": 6.704, "b": 7.053, "c": 5.134}, "sites": [["Mg", "2a", 0.25, 0.25, 0.2218], ["Mg", "8g", 0.0025, 0.0497, 0.7488], ["Zn", "2b", 0.25, 0.75, 0.7751], ["N", "4e", 0.25, 0.0013, 0.0022], ["N", "4f", 0.0007, 0.25, 0.4514]], "relaxed_in": "r²SCAN", "starting_structure": "a calculated one from the Alexandria database"}, "ground_state": {"method": "r²SCAN", "program": "dft", "energy_above_hull_meV_per_atom": 98, "magnetic_order": "none"}, "notes_on_the_results": {"notes": ["The field's k-mesh was a little too coarse. So HSE06's response is corrected by two thirds of the change that r²SCAN shows from that mesh to a converged one, since HSE06's electronic permittivity changed by about that share in our tests. Uncorrected, the mean electronic permittivity is 4.93.", "Where the gap without exact exchange is narrow or closed, as it is here, HSE06's electronic permittivity can be far off."]}, "run_times": {"this_property": ["HSE06 single point (20 atoms, 24 k-points): 22 s on 16 vCPUs (Intel Xeon).", "HSE06 DFPT permittivity and Born charges with their ground state (20 atoms, 24 k-points): 19 min on 16 vCPUs (Intel Xeon).", "r²SCAN DFPT permittivity and Born charges with their ground state (20 atoms, 24 k-points): 79 s on 16 vCPUs (Intel Xeon).", "r²SCAN DFPT permittivity and Born charges with their ground state (20 atoms, 72 k-points, 288-point k-mesh for the density and further k-points of its own for the field's response): 87 s on 16 vCPUs (AMD EPYC).", "Together these used 5.9 vCPU-hours."]}}